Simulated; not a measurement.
{"formula": "MnCu12Ga3", "space_group": "P4/mmm", "property": "Bader charges", "method": {"name": "r²SCAN, with Bader's analysis of the density", "program": "our DFT code", "known_error": "In our tests on over 100 crystals, our DFT code's and VASP's mean charges of an element differed by 0.01 e in the median, and by about 0.3 e at most, in perchlorates, where our DFT code's match a calculation with all the electrons."}, "notes": ["Sites are numbered by element in the order of the structure's list, and are given only where an element's atoms differ by 0.05 e or more.", "A Bader charge is not an oxidation state: in a salt it's usually smaller, and in an alloy it also counts how the atoms share the space.", "Our own script averages the atoms' charges, and gives any maximum of the density on a bond between two like atoms of a non-metal or metalloid to those atoms.", "Electrons between the atoms, as in an electride, count as an atom's unless the density has a maximum there.", "The remaining notes are on the crystal's structure and ground state.", "r²SCAN can give a metal moments that are too large, or that the real one lacks, and can choose the wrong order."], "structure": {"cell": {"a": 3.671, "c": 14.485}, "sites": [["Mn", "1a", 0, 0, 0], ["Cu", "1c", 0.5, 0.5, 0], ["Cu", "1d", 0.5, 0.5, 0.5], ["Cu", "2h", 0.5, 0.5, 0.2524], ["Cu", "4i", 0, 0.5, 0.1266], ["Cu", "4i", 0, 0.5, 0.3755], ["Ga", "1b", 0, 0, 0.5], ["Ga", "2g", 0, 0, 0.2501]], "relaxed_in": "r²SCAN", "starting_structure": "a calculated one from the Alexandria database"}, "values": {"mean_charges_e": {"Mn": 0.7, "Cu": -0.12, "Ga": 0.24}, "charges_of_unlike_sites_e": {"Cu1": -0.22, "Cu2": -0.08, "Cu3": -0.08, "Cu4": -0.16, "Cu5": -0.08}, "mean_basin_volumes_Å3": {"Mn": 11.2, "Cu": 12.1, "Ga": 12.8}}, "ground_state": {"method": "r²SCAN", "program": "our DFT code", "energy_above_hull_meV_per_atom": 29, "magnetic_order": "antiferromagnetic"}, "run_times": {"this_property": ["Our DFT code, r²SCAN single point with Bader charges (32 atoms, 800 k-points, spin-polarised): 6.2 min on 16 vCPUs (Intel Xeon)."]}}